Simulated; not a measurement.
{"property": "formation energy and charge levels of a defect in a 2D semiconductor or insulator", "host": "monolayer MoTe₂ (2H)", "formula": "MoTe2", "defect": "S on a site of Te beside a vacancy on a site of Te across the layer", "symbol": "S_Te–v_Te(across)", "series": ["Atoms on a site of Te, beside a vacancy on a site of Te across the layer, in monolayer MoTe₂, with what is put in changing", "Monolayers with S on the site of an anion beside a vacancy on the site of an anion across the layer, with the host changing"], "method": "Plane-wave PAW DFT in our DFT code, on a free-standing monolayer that repeats only in its plane, with no symmetry and no vibrations. r²SCAN+rVV10 made 90 rough relaxations in a cell of 36 sites at one k-point, from different sites, remade bonds, random moves and net spins, and from the lowest neutral shapes among 120 relaxations in a learned potential. The search had no starts from the learned potential PET-MAD. In 3,051 other cases its starts gave a neutral form over 0.1 eV (4% of a typical gap) below the other first starts' in 1.0%, and such a form of another defect in 2.4%. That test covered only neutral states. r²SCAN+rVV10 relaxed the lowest few at each charge in the main cell of 108 sites at Γ, and HSE06, which has no dispersion here, relaxed the lowest few of those, and each charge's shape at the next. r²SCAN+rVV10 also tried HSE06's lowest. rev-vdW-DF2 relaxed only r²SCAN+rVV10's lowest, or failing that HSE06's. Each of these three functionals has its own lattice, which is held. Forces were brought under 0.025 eV/Å. The charges from −2 to +2 were tried. The screened hybrid is a single point on HSE06's structure. It is r²SCAN with a share of exact exchange that follows the sheet's calculated screening, from 5% at short range to 100% at long range. Spin–orbit coupling is only in the values that name it, which are single points with any moment along the normal. Each listed charge's lowest state in the main cell was tested by our DFT code's search for lower electronic states. A charged cell is corrected to a lone defect by our own form of the dielectric-slab correction (after Komsa and others, Phys. Rev. X 4, 031044), with r²SCAN+rVV10's static polarisabilities and the far atoms' potentials.", "lab_check_and_known_error": "This kind missed its lab check for levels, sites and ionisation energies, and passed it for the type of doping. The levels were measured by tunnelling in Mo and W dichalcogenides on substrates, while these sheets are free, and are themselves uncertain by 0.1 to 0.35 eV. With spin–orbit shifts added, HSE06's one-electron levels missed 21 measured depths by 0.30 eV on average (14% of the gap, against a mark of 10%), mostly by being shallower, and ordered 87% of clearly different pairs rightly. Its charge transition levels missed 12 by 0.29 eV (15%), the screened hybrid's by 0.27 (14%), and both ordered only 55% rightly. HSE06 had the measured type of doping in 24 of 26 cases, and the site, shape or spin in 10 of 14, some of them measured on thicker crystals, and two hosts' ionisation energies missed by 3% on average. Before doubtful measurements were set aside those were 25 of 29, 10 of 15 and, for three hosts, 6%. No formation energy was checked against a measurement. In r²SCAN+rVV10, and mostly in Mo and W dichalcogenides, a cell about twice as large moved formation energies and levels by 0.02 eV on average (under 1% of the mean energy or gap), though a shallow carrier's can move by 0.2. In that functional VASP repeated 49 formation energies to 0.02 eV on average (0.7% of their mean size), and 99 levels to under 0.01 eV (0.3% of the gap). In 59 cases from across this kind, a search with three times the starts found an HSE06 state that was over 0.1 eV lower (4% of a typical gap) at 10 of 195 charges, by up to 0.85 eV, though at none in a Mo or W dichalcogenide.", "definitions": "A defect counts as named while its guests stay near their sites and no other atom leaves its own by most of a bond. Other defects of the same atoms, such as swaps, weren't searched in full. Charge transition levels are thermodynamic, between the lowest shapes and spins found at each charge, and include the weakly screened energy of charging a sheet in vacuum. Of the band gaps, only the screened hybrid's and G₀W₀'s have that energy too, so a level just beyond another method's edge (a negative depth) can be inside a free sheet's gap. The screened hybrid's depths can be a few tenths of an eV too large, as its gap is mostly wider than G₀W₀'s and lacks spin–orbit coupling. A substrate or a dielectric would narrow the gap, and make donors and acceptors shallower. A carrier spreads over the cell if its mean weight on the outer half of the atoms is over 60% of that on all. A charge that is only such a carrier isn't counted, and a method that doesn't hold a charge has no value for its levels. A defect that is positive at mid-gap acts as a donor, and one that is negative as an acceptor, while a neutral one may still be a deep trap. There two charges are given where a level lies within 0.1 eV, and a neutral defect's spread carrier counts as given up. The screening length is 2π times the in-plane polarisability. One-electron levels are Kohn–Sham eigenvalues above that method's valence band, aligned by the far atoms with no charge correction. They're among the ten bands on either side of the last filled one, less those that spread over the cell. Without spin or spin–orbit coupling each holds two electrons. HSE06's solid reservoirs have r²SCAN+rVV10's cells, which are scaled to its own minimum unless they hold layers, chains or molecules. In a limit that is rich in one of the host's elements, the monolayer sets the other's, and no further compound is considered. A method in which the monolayer is unstable against its elements has no such limits. Heights count from the bent sheet, and nearest atoms are in Å from the defect's middle, with z along the normal. Moments are Hirshfeld's. A small v is a vacancy.", "notes": ["S_Te–v_Te(across)(-1) has opposed moments in HSE06, which favours them, so it may be a broken-symmetry stand-in for the true spin state. Its largest moment is 0.8 μB there, and 0.7 in r²SCAN+rVV10.", "In HSE06 the level to the charge +2 lies well inside the valence band, and isn't listed.", "In HSE06 the level to the charge -2 lies well inside the conduction band, and isn't listed."], "host_values": {"lattice_constants_Å": {"HSE06": [3.512], "r²SCAN+rVV10": [3.54], "rev-vdW-DF2": [3.538]}, "bonds_in_HSE06_Å": {"Mo–Te": [2.7]}, "band_gap_eV": {"HSE06": 1.57, "screened hybrid": 1.9, "r²SCAN+rVV10": 1.17, "rev-vdW-DF2": 1.11, "r²SCAN+rVV10 with spin–orbit coupling": 1.04, "G₀W₀ from r²SCAN, on HSE06's structure": 1.67}, "valence_band_from_the_vacuum_eV": {"HSE06": -5.22, "screened hybrid": -5.4, "r²SCAN+rVV10": -5.08, "rev-vdW-DF2": -5.08, "r²SCAN+rVV10 with spin–orbit coupling": -4.95}, "static_screening_length_in_r²SCAN+rVV10_Å": 67.6, "carriers_trapped_by_the_perfect_sheet": {"about": "In the same cells and methods, the sheet with no defect was searched for a pair of holes or of electrons that traps itself, from joined atoms and broken bonds, and in HSE06 for a single carrier, from a few distortions. A positive depth means that they are lower trapped than in the band, and a negative one that the state is metastable. No barrier to trapping was calculated, and none of this was checked against a measurement.", "states": [{"carriers": "an electron", "structure_in_HSE06": "No bond is made or broken. The largest moment is 0.78 μB, on Mo.", "transition": "(0/-1)", "below_the_conduction_band_eV": {"HSE06": -0.06, "screened hybrid": 0.02}}, {"carriers": "two electrons", "structure_in_HSE06": "No bond is made or broken. The largest moment is 0.80 μB, on Mo.", "transition": "(0/-2)", "below_the_conduction_band_eV": {"HSE06": -0.33, "screened hybrid": -0.24}}]}, "formation_energy_eV_per_formula_unit": {"HSE06": -1.0, "r²SCAN+rVV10": -0.66, "rev-vdW-DF2": -0.53}}, "formation_energy_when_neutral_eV": {"from α-S and solid Te (P3_121)": {"HSE06": 1.49, "r²SCAN+rVV10": 1.37, "rev-vdW-DF2": 1.17}, "on the two limits": "They are lower bounds, since a guest's own compounds with the host's elements may form first, which can raise them by several eV.", "Mo-rich, with S from α-S": {"HSE06": 0.49, "r²SCAN+rVV10": 0.7, "rev-vdW-DF2": 0.64}, "Te-rich, with S from α-S": {"HSE06": 1.49, "r²SCAN+rVV10": 1.37, "rev-vdW-DF2": 1.17}}, "energy_to_part_it_into_its_two_neutral_defects_eV": {"HSE06": 0.31, "r²SCAN+rVV10": 0.28, "rev-vdW-DF2": 0.26}, "charge_with_the_Fermi_level_at_mid_gap": {"HSE06": "0", "screened hybrid": "0", "r²SCAN+rVV10": "0", "rev-vdW-DF2": "0"}, "charges_stable_within_the_gap": {"HSE06": [0, -1], "screened hybrid": [0, -1]}, "charge_transition_levels": [{"transition": "(+1/0)", "caution": "Some of these results are doubtful; see the notes after them.", "from_the_vacuum_eV": {"HSE06": -5.44, "screened hybrid": -5.42, "r²SCAN+rVV10": -5.41, "rev-vdW-DF2": -5.49, "r²SCAN+rVV10 with spin–orbit coupling": -5.39}, "above_the_valence_band_eV": {"HSE06": -0.22, "screened hybrid": -0.02, "r²SCAN+rVV10": -0.33, "rev-vdW-DF2": -0.41, "r²SCAN+rVV10 with spin–orbit coupling": -0.44}, "below_the_conduction_band_eV": {"HSE06": 1.79, "screened hybrid": 1.92, "r²SCAN+rVV10": 1.5, "rev-vdW-DF2": 1.52, "r²SCAN+rVV10 with spin–orbit coupling": 1.48}, "notes_on_the_results": {"caution": ["At the charge +1 the carrier is lower when spread over the cell in HSE06, where a higher state that holds it is counted."]}}, {"transition": "(0/-1)", "from_the_vacuum_eV": {"HSE06": -4.09, "screened hybrid": -4.03, "r²SCAN+rVV10": -4.06, "rev-vdW-DF2": -3.99, "r²SCAN+rVV10 with spin–orbit coupling": -4.04}, "above_the_valence_band_eV": {"HSE06": 1.12, "screened hybrid": 1.37, "r²SCAN+rVV10": 1.02, "rev-vdW-DF2": 1.09, "r²SCAN+rVV10 with spin–orbit coupling": 0.91}, "below_the_conduction_band_eV": {"HSE06": 0.44, "screened hybrid": 0.53, "r²SCAN+rVV10": 0.16, "rev-vdW-DF2": 0.02, "r²SCAN+rVV10 with spin–orbit coupling": 0.13}}], "agreement_of_the_methods": "HSE06, r²SCAN+rVV10 and rev-vdW-DF2 agree on the sign of the formation energy from the elements, and span 0.32 eV, or 21% of the largest. HSE06, screened hybrid, r²SCAN+rVV10 and rev-vdW-DF2 agree on its charge at mid-gap. From the vacuum, the 4 functionals' (+1/0) levels span 0.08 eV, or 5% of HSE06's gap. From the vacuum, the 4 functionals' (0/-1) levels span 0.10 eV, or 6% of HSE06's gap.", "states": [{"charge": 1, "method": "HSE06", "net_spin_μB": 1, "structure": "One S lies 0.48 Å inwards from a site of Te, with 3 Mo at 2.33 Å. A site of Te is empty, and around it Mo–Mo is 3.37 Å, against 3.51 Å in the perfect sheet. The two sites are 3.58 Å apart, one above the other.", "largest_moments_μB": ["Mo 0.32", "Mo 0.32", "Mo 0.32", "S 0.16"], "Bader_charges_e": ["S -0.87"], "one_electron_levels_in_the_gap_eV": {"HSE06": ["0.97 (×2): up, empty, 70% on Mo, 30% on Te", "0.60: down, empty, 61% on Mo, 24% on Te, 15% on S", "1.24 (×2): down, empty, 71% on Mo, 28% on Te"], "r²SCAN+rVV10 with spin–orbit coupling": ["0.13: empty", "0.50 (×2): empty", "0.70 (×2): empty"]}, "charge_correction_eV": 0.64, "nearest_atoms": ["S 0.00 0.00 1.34", "Mo 0.00 -1.94 0.06", "Mo -1.68 0.97 0.06", "Mo 1.68 0.97 0.06", "Te 1.72 2.95 -1.77", "Te -1.72 2.96 -1.77", "Te 1.70 -2.97 -1.77", "Te -3.42 0.01 -1.77", "Te 3.42 0.01 -1.77", "Te -1.70 -2.97 -1.77", "Te 1.76 2.98 1.83", "Te -1.76 2.99 1.84", "Te 1.71 -3.02 1.83", "Te -1.71 -3.02 1.83", "Te -3.47 0.03 1.83", "Te 3.47 0.03 1.83", "Mo 0.00 3.96 0.04", "Mo -3.43 -1.98 0.04", "Mo 3.43 -1.98 0.04"], "next_states_found": [{"higher_by_eV": {"HSE06": 0.16}, "net_spin_μB": 1, "structure": "One S lies 0.98 Å inwards and 0.08 Å sideways from a site of Te, with 3 Mo at 2.27 (×2) and 2.32 Å. A site of Te is empty, and around it Mo–Mo is 3.58 and 3.79 (×2) Å, against 3.51 Å in the perfect sheet. The two sites are 3.58 Å apart, one above the other."}]}, {"charge": 0, "method": "HSE06", "net_spin_μB": 0, "structure": "One S lies 0.23 Å inwards from a site of Te, with 3 Mo at 2.35 Å. A site of Te is empty, and around it Mo–Mo is 3.09 Å, against 3.51 Å in the perfect sheet. The two sites are 3.58 Å apart, one above the other. Of the host's atoms, these have drawn together: Mo–Mo from 3.51 to 3.09 Å (×3).", "Bader_charges_e": ["S -0.82"], "one_electron_levels_in_the_gap_eV": {"HSE06": ["1.38 (×2): empty, 70% on Mo, 29% on Te"], "r²SCAN+rVV10 with spin–orbit coupling": ["0.87 (×4): empty"]}, "nearest_atoms": ["S 0.00 0.00 1.59", "Mo 0.00 -1.79 0.06", "Mo -1.55 0.89 0.07", "Mo 1.55 0.89 0.07", "Te 1.68 -2.92 -1.75", "Te 3.37 0.00 -1.75", "Te -1.69 2.92 -1.75", "Te 1.69 2.92 -1.75", "Te -1.68 -2.92 -1.75", "Te -3.37 0.00 -1.75", "Te 1.68 -2.98 1.81", "Te 3.42 0.03 1.81", "Te 1.74 2.95 1.81", "Te -1.68 -2.98 1.81", "Te -1.74 2.95 1.81", "Te -3.42 0.03 1.81"]}, {"charge": -1, "method": "HSE06", "net_spin_μB": 1, "structure": "One S lies 0.27 Å inwards from a site of Te, with 3 Mo at 2.37 Å. A site of Te is empty, and around it Mo–Mo is 3.14 (×2) and 3.31 Å, against 3.51 Å in the perfect sheet. The two sites are 3.58 Å apart, one above the other. Of the host's atoms, these have drawn together: Mo–Mo from 3.51 to 3.14 Å (×2).", "largest_moments_μB": ["Mo 0.82", "Mo 0.82", "Mo -0.53", "Mo -0.23"], "Bader_charges_e": ["S -0.86"], "one_electron_levels_in_the_gap_eV": {"HSE06": ["0.40: up, filled, 68% on Mo, 32% on Te"], "r²SCAN+rVV10 with spin–orbit coupling": ["0.47: filled"]}, "charge_correction_eV": 0.66, "nearest_atoms": ["S -0.01 -0.01 1.57", "Mo 1.56 0.90 0.06", "Mo 0.08 -1.87 0.11", "Mo -1.58 1.00 0.11", "Te 3.38 0.00 -1.75", "Te 1.69 2.93 -1.75", "Te -1.65 -2.92 -1.72", "Te -3.36 0.03 -1.72", "Te -1.68 2.96 -1.76", "Te 1.72 -2.94 -1.76", "Te 3.43 0.03 1.81", "Te 1.74 2.96 1.81", "Te -3.44 0.02 1.83", "Te -1.70 -2.99 1.83", "Te -1.73 3.01 1.86", "Te 1.75 -3.00 1.86"], "next_states_found": [{"higher_by_eV": {"HSE06": 0.19}, "net_spin_μB": 3, "structure": "One S lies 0.53 Å inwards from a site of Te, with 3 Mo at 2.35 Å. A site of Te is empty, and around it Mo–Mo is 3.50 Å, against 3.51 Å in the perfect sheet. The two sites are 3.58 Å apart, one above the other."}]}], "lowest_neutral_shapes_of_the_search": [{"method": "r²SCAN+rVV10, roughly, in the small cell", "above_the_lowest_eV": 0.0, "net_spin_μB": 0, "structure": "One S lies 0.25 Å inwards from a site of Te, with 3 Mo at 2.37 Å. A site of Te is empty, and around it Mo–Mo is 3.15 Å, against 3.54 Å in the perfect sheet. The two sites are 3.58 Å apart, one above the other. Of the host's atoms, these have drawn together: Mo–Mo from 3.54 to 3.14 Å and Mo–Mo from 3.54 to 3.15 Å (×2)."}, {"method": "r²SCAN+rVV10, roughly, in the small cell", "above_the_lowest_eV": 0.23, "net_spin_μB": 2, "structure": "One S lies 1.65 Å inwards from a site of Te, with 3 Mo at 2.30 and 2.32 (×2) Å. A site of Te is empty, and around it Mo–Mo is 3.98 (×2) and 4.04 Å, against 3.54 Å in the perfect sheet. The two sites are 3.58 Å apart, one above the other."}, {"method": "r²SCAN+rVV10, roughly, in the small cell", "above_the_lowest_eV": 0.39, "net_spin_μB": 2, "structure": "One S lies 0.55 Å inwards from a site of Te, with 3 Mo at 2.32 and 2.35 (×2) Å. A site of Te is empty, and around it Mo–Mo is 3.41, 3.43 and 3.60 Å, against 3.54 Å in the perfect sheet. The two sites are 3.58 Å apart, one above the other."}, {"method": "r²SCAN+rVV10, roughly, in the small cell", "above_the_lowest_eV": 0.84, "net_spin_μB": 0, "structure": "One S lies 1.79 Å inwards and 0.38 Å sideways from a site of Te, with 3 Mo at 2.20 and 2.29 (×2) Å. A site of Te is empty, and around it Mo–Mo is 2.79, 4.24 and 4.26 Å, against 3.54 Å in the perfect sheet. The two sites are 3.58 Å apart, one above the other. Of the host's atoms, these have drawn together: Mo–Mo from 3.54 to 2.79 Å, Mo–Mo from 3.54 to 3.07 Å, Mo–Mo from 3.54 to 3.08 Å, Mo–Mo from 3.54 to 3.09 Å and Mo–Mo from 3.54 to 3.10 Å."}], "run_times": ["r²SCAN+rVV10 single point in our DFT code (36 atoms): 14 s on 4 vCPUs (AMD EPYC).", "r²SCAN+rVV10 rough relaxations of the search, up to eight in turn, in our DFT code, 21 runs (35 atoms): 38 to 1,608 s each on 4 vCPUs (AMD EPYC 9755).", "relaxations with a learned potential, and not DFT (35 atoms): 2 s on one shared H100.", "r²SCAN+rVV10 single point in our DFT code, 7 runs (107 to 108 atoms): 43 to 218 s each on 16 vCPUs (AMD EPYC, AMD EPYC 9755, Intel Xeon 6975P-C).", "r²SCAN+rVV10 relaxation in our DFT code, 14 runs (107 atoms): 140 to 627 s each on 16 vCPUs (AMD EPYC 9755, Intel Xeon 6975P-C).", "HSE06 single point in our DFT code (108 atoms): 14 s on one H100.", "HSE06 relaxation in our DFT code, 16 runs (107 atoms): 13 to 51 s each on one H100.", "HSE06 search for a lower electronic state in our DFT code, 5 runs (107 atoms): 53 to 78 s each on one H100.", "r²SCAN+rVV10 search for a lower electronic state in our DFT code, 6 runs (107 atoms): 595 to 1,958 s each on 16 vCPUs (AMD EPYC 9755, Intel Xeon 6975P-C).", "screened hybrid single point in our DFT code (108 atoms): 31 s on one H200.", "screened hybrid single point with a search for a lower electronic state in our DFT code, 5 runs (107 atoms): 61 to 162 s each on one H100.", "rev-vdW-DF2 single point in our DFT code (108 atoms): 26 s on 16 vCPUs (AMD EPYC).", "rev-vdW-DF2 relaxation with a search for a lower electronic state in our DFT code, 5 runs (107 atoms): 109 to 455 s each on 16 vCPUs (AMD EPYC 9755, Intel Xeon 6975P-C, Intel Xeon Platinum 8488C).", "r²SCAN+rVV10 spin–orbit single point in our DFT code (108 atoms): 15 s on one H200.", "r²SCAN+rVV10 spin–orbit single point with a search for a lower electronic state in our DFT code, 5 runs (107 atoms): 27 to 76 s each on one H100."]}